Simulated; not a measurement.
{"formula": "Na3LiBi2O6", "space_group": "C2/m", "property": "Bader charges", "method": {"name": "r²SCAN, with Bader's analysis of the density", "program": "our DFT code", "known_error": "In our tests on over 100 crystals, our DFT code's and VASP's mean charges of an element differed by 0.01 e in the median, and by about 0.3 e at most, in perchlorates, where our DFT code's match a calculation with all the electrons."}, "notes": ["A Bader charge is not an oxidation state: in a salt it's usually smaller, and in an alloy it also counts how the atoms share the space.", "Our own script averages the atoms' charges, and gives any maximum of the density on a bond between two like atoms of a non-metal or metalloid to those atoms.", "The values leave out spin–orbit coupling.", "The remaining notes are on the crystal's structure and ground state.", "r²SCAN can choose the wrong magnetic order, or give one to a crystal that really has none."], "caution": "The crystal's structure or ground state is in some doubt; see the notes after the results.", "values": {"mean_charges_e": {"Na": 0.87, "Li": 0.91, "Bi": 2.11, "O": -1.29}, "mean_basin_volumes_Å3": {"Na": 8.3, "Li": 3.6, "Bi": 15.4, "O": 16.6}}, "structure": {"cell": {"a": 5.803, "b": 9.998, "c": 5.808, "beta": 109.22}, "sites": [["Na", "2a", 0, 0, 0], ["Na", "4g", 0, 0.3427, 0], ["Li", "2d", 0, 0.5, 0.5], ["Bi", "4h", 0, 0.1665, 0.5], ["O", "4i", 0.2339, 0, 0.7257], ["O", "8j", 0.2462, 0.3258, 0.7201]], "relaxed_in": "r²SCAN", "starting_structure": "a calculated one from the Alexandria database"}, "ground_state": {"method": "r²SCAN", "program": "our DFT code", "energy_above_hull_meV_per_atom": 92, "magnetic_order": "antiferromagnetic"}, "notes_on_the_results": {"notes": ["The remaining notes are on the crystal's structure and ground state.", "In r²SCAN, a gap as narrow as this crystal's is often half the real one, or less.", "By the formula's charges, its Bi has a partly filled s shell, so in the real crystal those ions may split into two valences, and have no moments. In our tests the lowest forms of BaBiO₃, SrBiO₃ and BiO₂ had two Bi sites and no moments."]}, "run_times": {"this_property": ["Our DFT code, r²SCAN single point with Bader charges (24 atoms, 320 k-points, spin-polarised): 1.9 min on 16 vCPUs (Intel Xeon)."]}}